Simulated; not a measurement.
{"formula": "TiS2", "space_group": "Fd-3m", "property": "Raman spectrum", "method": {"name": "harmonic modes at Γ, from force constants by perturbation theory in r²SCAN", "program": "The DFT code, with our own scripts for the modes and their symmetries", "known_error": "In our tests on 8 metals, half of 23 measured Raman lines were met within 2.1%, but three were 13 to 15% off; none of those crystals had an imaginary mode at Γ."}, "notes": ["The lines' areas aren't calculated.", "The k-points can move a metal's low modes far: in our tests a denser mesh raised one by half in one metal, and made a large imaginary one real in another.", "The remaining notes are on the crystal's structure and ground state.", "A real form can lie above another if it is made at high pressure or temperature. DFT can also misrank two forms, as r²SCAN puts rutile above anatase, and hcp Co above bcc."], "caution": "Some of these results are doubtful; see the notes after them.", "values": {"lines_allowed_by_symmetry": 4, "strongest_line_cm-1": null, "strongest_line_percent_of_area": null, "strongest_line_efficiency_1e-9_per_cm_per_sr": null, "total_efficiency_1e-9_per_cm_per_sr": null, "lines": [{"frequency_cm-1": 250, "symmetry": "Eg", "kinetic_energy_and_motion": "S 100%"}, {"frequency_cm-1": 275, "symmetry": "T2g", "kinetic_energy_and_motion": "S 100%"}, {"frequency_cm-1": 333, "symmetry": "T2g", "kinetic_energy_and_motion": "S 100%"}, {"frequency_cm-1": 341, "symmetry": "A1g", "kinetic_energy_and_motion": "S 100%"}], "optical_modes_by_where_symmetry_allows_them": {"Raman": "A1g + Eg + 2T2g", "infrared": "3T1u", "neither Raman nor infrared": "2A2u + 2Eu + T1g + 2T2u"}}, "structure": {"origin_choice": 2, "cell": {"a": 9.813}, "sites": [["Ti", "16c", 0, 0, 0], ["S", "32e", 0.2473, 0.2473, 0.2473]], "relaxed_in": "r²SCAN", "starting_structure": "a calculated one from the Materials Project"}, "ground_state": {"method": "r²SCAN", "program": "dft", "energy_above_hull_meV_per_atom": 17, "magnetic_order": "none"}, "notes_on_the_results": {"notes": ["In r²SCAN the crystal has no gap, so any laser would be in resonance.", "An imaginary frequency means that in r²SCAN the crystal would distort along that vibration. Moving the atoms along the vibration at 64i cm⁻¹ would lower the space group to I4_1md, R3m or Ima2, or further, depending on how its components are combined.", "An imaginary mode, T1u at 64i cm⁻¹, isn't Raman-active, and so isn't among the lines.", "Its harmonic spectrum, by frozen waves, has a mode of 60i cm⁻¹ at Γ, so the crystal may distort at 0 K, and all of this is for the undistorted structure.", "The remaining notes are on the crystal's structure and ground state.", "The crystal lies 17 meV per atom above another structure of this formula, one from the Materials Project in space group P-3m1.", "The ground state's bands, in r²SCAN, touch or overlap only slightly, and that functional can close a real gap."]}, "run_times": {"this_property": ["r²SCAN DFPT Γ-point phonons with their ground state (12 atoms, 7×7×7 k-mesh): 3.6 min on 16 vCPUs (AMD EPYC)."]}}